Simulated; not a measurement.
{"formula": "FrAm(SeO4)2", "space_group": "P-1", "property": "orbital make-up of the electronic states", "method": {"name": "r²SCAN, with Löwdin's projections of the states", "program": "our DFT code", "known_error": "In our tests on 61 crystals, our DFT code and VASP agreed within 0.05 eV on a centre and 1 point on a share nine times in ten, but another choice of orbitals often changes a share by 10 to 60% of itself, and typically moves a centre by 0.1 eV, or by 0.3 for an early metal's d and 0.7 for a metal's p."}, "notes": ["Our DFT code projects the states on free atoms' orbitals, made orthogonal by Löwdin's method, and our own script averages over energy, so counts and shares are approximate.", "A shell's centre is the mean energy of the middle 80% of its filled states, over all its element's atoms, and its marks are the means around their 10% and 90% points. Its count includes its share of the bonds, so a formally empty shell has one too.", "What a shell has below the lowest energy that is counted, as in the 2s bands of N, O and F, is left out, so its count can be short.", "Energies are from the valence-band top, and states are counted down to −12 eV. A shell may have gaps between its marks, so its centre is a mean and needn't be a level. Weight in a distant band can pull a mark far out, and the centre too.", "In reality the 5f states of Am are much changed by spin–orbit coupling and by correlation, which are left out, so their figures are only a rough guide.", "The shares of the highest filled and the lowest empty state are means over any states that are degenerate with them. Those within 0.3 eV can differ, since a flatter band nearby can outweigh that state.", "The rest of the states lies in shells that aren't named, such as most elements' outer s, or in no orbital, as between the atoms. Most metals' empty p shells aren't projected on, so their neighbours' counts and shares take in part of that weight.", "The d shell of Am is wide enough to take in part of the neighbours' states, so its weight in the filled states can be too high.", "These states are calculated without spin–orbit coupling, which would split Se 4p.", "The remaining notes are on the crystal's structure and ground state.", "Nearly all the compounds of Am and Fr from which the hull is built are copies of like elements' compounds, so a missing competing phase is likelier than usual.", "A partly filled 5f shell has several states in r²SCAN, and a calculation can end in one that is up to 0.1 eV per atom above the lowest, with another gap and another ranking of the magnetic orders. An order of the 5f electrons can distort a crystal far more here than it really does: in our tests it strained a cubic one by 3.5%. In our tests against measurement, r²SCAN bound trivalent americium too weakly, by about 0.8 eV for each Am atom, and tetravalent by 0.4. So it can make americium divalent where it really isn't.", "The ground state's moments on americium are the spins alone, without the orbital moments that spin–orbit coupling brings. In trivalent americium, the usual kind, the orbital moment cancels the spin, so americium may really have no moment.", "r²SCAN puts the filled 5f levels of americium too high and the empty ones too low, so the real gap may be much wider than r²SCAN's, as it was by 1.5 to 2 eV in our tests of three dioxides.", "The ground state's two gaps alone don't show whether spin–orbit coupling has inverted the bands.", "With spin–orbit coupling a gap in r²SCAN is usually too narrow, unless the bands are inverted, so it needn't be nearer the real one than the gap without.", "r²SCAN can choose the wrong magnetic order, or give one to a crystal that really has none."], "caution": "The crystal's structure or ground state is in some doubt; see the notes after the results.", "values": {"filled_shells": {"Am 6d": {"electrons_per_atom": 1.1, "centre_eV": -5.14, "lower_mark_eV": -9.3, "upper_mark_eV": -3.0}, "Am 5f": {"electrons_per_atom": 6.2, "centre_eV": -0.61, "lower_mark_eV": -2.3, "upper_mark_eV": -0.1}, "Se 4p": {"electrons_per_atom": 1.4, "centre_eV": -7.12, "lower_mark_eV": -7.7, "upper_mark_eV": -5.4}, "O 2p": {"electrons_per_atom": 4.8, "centre_eV": -3.96, "lower_mark_eV": -7.5, "upper_mark_eV": -2.4}}, "shares_within_0.3_eV_of_the_valence_band_top_percent": {"Am 5f": 88, "O 2p": 9, "the rest": 2}, "shares_within_0.3_eV_of_the_conduction_band_bottom_percent": {"Am 5f": 89, "O 2p": 8, "Se 4p": 1, "the rest": 3}, "shares_of_the_highest_filled_state_percent": {"Am 5f": 86, "O 2p": 12, "the rest": 2}, "shares_of_the_lowest_empty_state_percent": {"Am 5f": 89, "O 2p": 7, "Se 4p": 1, "the rest": 3}, "other_spins_edge_below_the_valence_band_top_eV": 2.1, "other_spins_edge_above_the_conduction_band_bottom_eV": 1.94, "top_and_bottom_have_opposite_spins": false}, "structure": {"cell": {"a": 5.425, "b": 5.494, "c": 9.282, "alpha": 90.13, "beta": 90.35, "gamma": 118.06}, "sites": [["Fr", "1a", 0, 0, 0], ["Am", "1b", 0, 0, 0.5], ["Se", "2i", 0.3449, 0.6618, 0.2814], ["O", "2i", 0.0991, 0.3659, 0.3445], ["O", "2i", 0.2986, 0.9158, 0.3494], ["O", "2i", 0.3343, 0.6625, 0.1072], ["O", "2i", 0.3477, 0.2959, 0.6612]], "relaxed_in": "r²SCAN", "starting_structure": "a guess, made by putting other elements into another crystal's structure, with its cell estimated from like compounds, by learned potentials and a fit to DFT's volumes"}, "ground_state": {"method": "r²SCAN", "program": "our DFT code", "energy_above_hull_meV_per_atom": 0, "magnetic_order": "ferromagnetic", "kind_of_order_is_decided_in_this_method": false}, "notes_on_the_results": {"notes": ["The remaining notes are on the crystal's structure and ground state.", "The crystal's relaxation began in space group P-3 with 12 atoms in the primitive cell, and didn't keep that symmetry.", "The magnetic order is undecided, since the lowest states are too close to rank with confidence."]}, "run_times": {"this_property": ["Our DFT code, r²SCAN single point with density of states (12 atoms, 144 k-points, 864-point k-mesh for the density of states, spin-polarised): 2.7 min on 16 vCPUs (Intel Xeon)."]}}